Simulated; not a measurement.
{"title": "Ca dissolved in V₂N", "series": ["Ca in conducting nitrides, on a metal's site", "Guests in V₂N, on the V site"], "method": "Plane-wave PAW DFT in our DFT code, in a neutral periodic cell of the ideal crystal, of fixed size, at 0 K, with no zero-point energy or spin–orbit coupling. The learned potential PET-MAD-S 1.6 proposed starting structures, and gives none of the values. r²SCAN relaxed them with quicker settings: a 2×2×2 k-mesh, a smearing of 0.2 eV, coarser grids, larger cores for a host's late metals, and plane waves that fade out around 390 eV. r²SCAN's energies are single points at those structures, on a 6×6×6 mesh (interpolated from a coarser one) with that cutoff at 510 eV and a search for lower electronic and magnetic states, and are extrapolated from a smearing of 0.1 eV to none. PBEsol, RPBE and optB86b-vdW gave single points on the coarse mesh, with spin only where r²SCAN has moments and with those structures stretched to each one's own lattice, and take r²SCAN's correction for the mesh.", "definitions": "A solution energy is that of putting one guest atom in the crystal, and is positive where that costs energy. The guest comes from face-centred cubic Ca. A removed host atom goes to a reservoir at either of two limits. Each is where the host meets that pure element (body-centred cubic V; N₂ gas) or, if that comes first, where the other element's vacancies cost nothing. Each method has its own limits, which are named as in r²SCAN. These are outer bounds, which ignore antisites, the host's other compounds and any that the guest would form. A relaxation volume is by how much the defect would swell the crystal at a fixed shape (which the bulk modulus also assumes), from the cell's pressure. The strain energy is roughly what that swelling would take off the solution energy, and hasn't been taken off. A route's highest saddle includes the making of any vacancy, and so is its activation energy in equilibrium, along its easiest direction. Routes and sites that aren't listed aren't compared, and may be lower.", "known_errors": "These solution energies haven't been checked against measurements. In compounds, activation energies were on average 51% off the measured ones, and 9 of 10 were too high. That misses our mark for the values. In tests, a final mesh 1.6 times as dense moved 9 solution energies by 0.03 eV on average (0.9% of their size, and 0.06 eV at most). Cells of twice the size moved 15 solution energies by 0.05 eV on average (1.4% of their size, and 0.19 eV at most). VASP in our DFT code's place moved 9 solution energies by 0.01 eV on average (0.3% of their size, and 0.03 eV at most).", "host": {"name": "V₂N", "structure": "ε-Fe₂N type, a hexagonal metal with half its octahedral holes filled", "space_group": "P-31m (162)", "r²SCAN lattice constants, Å": [4.876, 4.876, 4.515], "r²SCAN bulk modulus, GPa": 287, "supercell": "108 sites, at least 10.75 Å from their images", "formation energy, eV per atom": {"r²SCAN": -1.1, "PBEsol": -1.12, "RPBE": -0.85, "optB86b-vdW": -1.1}, "r²SCAN mean Bader charges, e": {"V": 0.89, "N": -1.79}, "r²SCAN chemical potentials, in eV from the pure elements'": {"V-rich": {"V": 0.0, "N": -3.29}, "N-rich": {"V": -1.64, "N": 0.0}}}, "sites": {"on the V site": {"solution energy, eV": {"against pure V": {"r²SCAN": 3.18, "PBEsol": 3.12, "RPBE": 3.1, "optB86b-vdW": 2.91}, "V-rich": {"r²SCAN": 3.18, "PBEsol": 3.12, "RPBE": 3.1, "optB86b-vdW": 2.91}, "N-rich": {"r²SCAN": 1.53, "PBEsol": 1.44, "RPBE": 1.82, "optB86b-vdW": 1.26}}, "agreement": "r²SCAN, PBEsol, RPBE and optB86b-vdW put its value against pure V from 2.91 to 3.18 eV, a spread of 8% of r²SCAN's value.", "in r²SCAN": {"guest's nearest atoms' distances, Å": {"N": [2.15, 2.17, 2.17], "V": [2.78, 2.78]}, "guest's Bader charge, e": 1.12, "guest's Bader volume, Å³": 10.2, "guest's moment, μB": 0.0, "relaxation volume, Å³": 9.4, "those distances in the perfect crystal, Å": {"N": [1.98, 1.98, 1.98]}, "guest's distance from the site, Å": 0.06, "largest move of a host atom, Å": 0.2, "strain energy of the fixed cell, eV": 0.07, "atoms around the guest (x y z from it, Å)": "N -0.90 1.57 1.17; N -0.88 -1.50 -1.31; N 1.74 0.01 -1.31; V 0.79 1.47 2.22; V -1.66 0.05 2.22; V 0.84 -1.45 2.30; V -0.06 -2.86 -0.08; V 2.50 -1.38 -0.08; V 0.81 -1.40 -2.37; V -2.50 -1.43 -0.13; V 2.49 1.45 -0.13; V -2.53 1.46 0.00; V 0.00 2.92 0.00; V -1.67 -0.06 -2.42; V 0.89 1.42 -2.42; N 1.59 -2.76 1.03; N -3.26 0.03 -1.21; N 1.60 2.84 -1.21"}}}, "compared": {"V-rich": {"each route's highest saddle over the guest on its lowest site, eV": {"by V vacancies": {"r²SCAN": 4.87, "PBEsol": 5.23, "RPBE": 4.56, "optB86b-vdW": 4.98}}}, "N-rich": {"each route's highest saddle over the guest on its lowest site, or in a pair with a vacancy where that lies lower, eV": {"by V vacancies": {"r²SCAN": 3.46, "PBEsol": 3.59, "RPBE": 3.29, "optB86b-vdW": 3.45}}, "such a pair's depth under the lowest site, with its vacancy paid for and with no clusters, eV": {"on V sites": {"r²SCAN": 0.24, "PBEsol": 0.04, "RPBE": 0.0, "optB86b-vdW": 0.11}}}}, "run_times": ["r²SCAN relaxation of the perfect supercell, in our DFT code (108 atoms): 55 s on 16 vCPUs (AMD EPYC).", "r²SCAN single points at the full cutoff, on the fine mesh with a search for lower electronic states, and on the coarse mesh, in our DFT code (108 atoms): 657 s on 16 vCPUs (AMD EPYC).", "single points in PBEsol, RPBE, optB86b-vdW, in our DFT code (108 atoms): 103 s on 8 vCPUs (AMD EPYC).", "relaxations of a reference crystal or molecule in each functional, in our DFT code, 8 runs (1 to 9 atoms): 7 to 49 s each on 8 vCPUs (AMD EPYC).", "a search for single sites' forms with the learned potential PET-MAD-S 1.6, which only proposes structures (108 atoms): 71 s on 4 vCPUs (AMD EPYC).", "r²SCAN relaxations of one site, in our DFT code (108 atoms): 99 s on 8 vCPUs (AMD EPYC 9755).", "r²SCAN single points at the full cutoff, on the fine mesh with a search for lower electronic states, and on the coarse mesh, in our DFT code (108 atoms): 40 s on one H100.", "single points in PBEsol, RPBE, optB86b-vdW, in our DFT code (108 atoms): 16 s on one H100."]}